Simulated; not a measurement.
{"formula": "La8Ni2Ir", "space_group": "C2/m", "property": "Mössbauer parameters", "of": {"nucleus": "193Ir"}, "method": {"name": "r²SCAN", "program": "dft", "known_error": "These runs use the DFT code's usual PAW data, as the ground state did."}, "notes": ["The hyperfine field rests on the calculated magnetic order, leaves out its orbital and dipolar parts, which can be as large, and isn't given as a value. It has hardly been tested at this nucleus, and may be several times off.", "Spin–orbit coupling is left out, which can move the gradients at and beside Ir. In our tests it moved some heavy elements' by next to nothing, and Bi's in Bi₂Se₃ by over half.", "The gradients are those of the magnetic state, whose order, uneven filling of the orbitals or slight distortion can give a site a gradient or an asymmetry that the structure's symmetry forbids."], "caution": "The crystal's structure or ground state is in some doubt; see the notes after the results.", "structure": {"cell": {"a": 19.314, "b": 3.963, "c": 9.216, "beta": 93.89}, "sites": [["La", "4i", 0.1009, 0, 0.547], ["La", "4i", 0.1535, 0, 0.962], ["La", "4i", 0.273, 0, 0.6701], ["La", "4i", 0.4866, 0, 0.7885], ["Ni", "4i", 0.3313, 0, 0.2695], ["Ir", "2a", 0, 0, 0]], "relaxed_in": "r²SCAN", "starting_structure": "a calculated one from the Alexandria database"}, "values": {"sites": {"Ir": {"isomer_shift_mm_per_s": 3.8, "quadrupole_splitting_mm_per_s": -3.56, "Vzz_1e21_V_per_m2": -22.8, "asymmetry": 0.28, "Vzz_axis": "towards a neighbouring La", "contact_hyperfine_field_T": null}}}, "ground_state": {"method": "r²SCAN", "program": "dft", "energy_above_hull_meV_per_atom": 42, "magnetic_order": "ferromagnetic", "kind_of_order_is_decided_in_this_method": false}, "notes_on_the_results": {"notes": ["The parameters are for atoms at rest. Velocities are for the γ ray of 73 keV. The splitting has the sign of eQVzz, for the ground level's tabulated quadrupole moment Q of +751 mb (Stone, IAEA, INDC(NDS)-0833, 2021).", "At Ir the calculation gives a contact hyperfine field of +7.9 T, counted as positive along the crystal's net spin moment.", "The isomer shift is against Ir metal, from the density at the nucleus by a straight line that is fitted to the measured shifts of 7 sites. So few sites make the known error itself unsure, and five of them are complex ions, which we calculated in salts of our own choice.", "The remaining notes are on the crystal's structure and ground state.", "The magnetic order is undecided, since the lowest states are too close to rank with confidence. DFT often gives a metal weak moments that the real one lacks, so this one's may not be real."]}, "run_times": {"this_property": ["r²SCAN single point with electric field gradients (11 atoms, 576 k-points, spin-polarised): 4.3 min on 16 vCPUs (Intel Xeon).", "r²SCAN single point with electric field gradients on a coarser k-mesh as a check (11 atoms, 270 k-points, spin-polarised): 3.1 min on 16 vCPUs (Intel Xeon).", "Together these used 2.0 vCPU-hours."]}}